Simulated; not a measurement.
{"material": "amorphous Hf₀.₅Nb₀.₅O₁.₆₄N₀.₄₁ on GaN", "family": "amorphous insulators on GaN and silicon carbide", "design": {"channel": "GaN", "host": "Nb", "guest": "Hf", "share": 0.5, "nitrogen": 0.2}, "what": "one cell of amorphous Hf₀.₅Nb₀.₅O₁.₆₄N₀.₄₁", "formula": "Hf17Nb17N15O54", "method": "Quenched from the melt with the learned potential PET-MAD, which also gave the vibrations, and relaxed with its cell in r²SCAN (our DFT code). The gap with vibrations is from one snapshot, so its difference from the gap at rest is noisy. A gap is at Γ. It passes over one filled level for every 20 anions, and up to as many empty ones that are spread over fewer than ten atoms. The optical permittivity is from r²SCAN in VASP.", "check_against_measurements": {"summary": "Barriers for holes were compared with 18 photoemission values from three groups, mostly of simple oxides on GaN. A change of insulator within one group's values was 0.63 eV off, against 1.03 eV for predicting no change, but among the metal oxides alone it was hardly better than predicting no change. Barriers for electrons failed the same check (1.6 eV off, no better than no change), and oxynitrides, the interface's own dipole and the other properties are unchecked.", "properties": {"barrier for holes": {"bar": "missed, with an error in a change of 0.63 eV, where 0.5 was allowed and predicting no change gives 1.03", "least_change_taken_as_resolved": "0.65 eV"}}, "failed": {"barrier for electrons": "an error in a change of 1.63 eV, against a bar of 0.50 and 1.60 for predicting no change"}}, "known_limit": "Against 12 measured cases on GaN and SiC, ten of this method's conduction edges were within about 0.8 eV, as often high as low. MgO's was about 3 eV too low, and that of an oxide of Al and Ti 1.5 eV too high. So a change in the barrier for electrons between insulators was no better than predicting none.", "caveats": ["By our own rule, a cell is partly crystallised if its cations' strongest Bragg peak is over half a perfect crystal's. Glassy ones have 0.15 to 0.4 of it, and some lie between.", "The hybrid's gaps of these glasses can miss those of real films by about 2 eV either way. Silica's is 9.9 eV against a measured 8.9 (Afanas'ev and Stesmans, 2000), and MgO's barriers on GaN are 2.3 eV for holes and 0.1 for electrons, against a measured 1.2 and 2.8 (Supardan and colleagues, 2019)."], "quench_ps": 13.8, "partly_crystallised": false, "gap_ev": {"r2scan": 2.511, "hse06": 3.341, "dielectric_dependent_pbe0": 4.016, "dielectric_dependent_pbe0_with_vibrations": 3.802}, "cations": {"Hf": {"anions_around": 6.0, "median_bond_angstrom": 2.12}, "Nb": {"anions_around": 5.471, "median_bond_angstrom": 1.996}}, "largest_force_left_ev_angstrom": 0.027, "structure_from_learned_potential": {"lattice_angstrom": [[11.741, 0.0, 0.0], [0.0, 11.741, 0.0], [0.0, 0.0, 11.741]], "sites_fractional": [["O", 0.1411, 0.6835, 0.393], ["O", 0.6901, 0.4064, 0.6198], ["O", 0.3563, 0.4374, 0.4548], ["Nb", 0.559, 0.1779, 0.8892], ["N", 0.4491, 0.0784, 0.9577], ["O", 0.7844, 0.3977, 0.8432], ["Hf", 0.2135, 0.3406, 0.4895], ["O", 0.0702, 0.0347, 0.2977], ["O", 0.2827, 0.4559, 0.7382], ["Nb", 0.7884, 0.2797, 0.5697], ["O", 0.9589, 0.126, 0.9813], ["N", 0.9147, 0.0043, 0.7507], ["O", 0.8527, 0.4213, 0.2574], ["Hf", 0.0218, 0.9835, 0.8872], ["O", 0.3941, 0.6522, 0.4787], ["Hf", 0.6642, 0.0604, 0.4499], ["O", 0.8239, 0.1498, 0.4519], ["Hf", 0.9184, 0.8949, 0.6048], ["O", 0.8883, 0.6691, 0.4855], ["Hf", 0.0149, 0.7752, 0.0625], ["Nb", 0.3239, 0.5768, 0.6091], ["O", 0.6672, 0.176, 0.6041], ["O", 0.3816, 0.6396, 0.898], ["N", 0.7025, 0.6175, 0.7574], ["N", 0.3315, 0.0685, 0.7098], ["Nb", 0.8205, 0.5527, 0.395], ["O", 0.9796, 0.2314, 0.2262], ["N", 0.7762, 0.6316, 0.2597], ["O", 0.158, 0.2891, 0.6464], ["O", 0.3106, 0.5669, 0.2524], ["Hf", 0.8833, 0.2613, 0.8941], ["O", 0.043, 0.7605, 0.6152], ["Hf", 0.9864, 0.0751, 0.1496], ["O", 0.8517, 0.3928, 0.4626], ["Nb", 0.3893, 0.9857, 0.8429], ["N", 0.4762, 0.2699, 0.7678], ["N", 0.1494, 0.3928, 0.3251], ["Nb", 0.979, 0.6652, 0.7932], ["Hf", 0.0472, 0.1558, 0.6811], ["O", 0.6926, 0.8083, 0.1477], ["Hf", 0.4633, 0.3038, 0.378], ["Nb", 0.4478, 0.1467, 0.6471], ["Nb", 0.8777, 0.495, 0.1224], ["Nb", 0.9836, 0.0752, 0.4237], ["O", 0.2752, 0.8859, 0.8984], ["Hf", 0.4246, 0.424, 0.8234], ["N", 0.1637, 0.5112, 0.5626], ["O", 0.9952, 0.5269, 0.3791], ["Nb", 0.6462, 0.6621, 0.1687], ["Nb", 0.9959, 0.3378, 0.345], ["Hf", 0.2328, 0.7201, 0.8972], ["Nb", 0.4386, 0.574, 0.3455], ["O", 0.3511, 0.407, 0.9811], ["O", 0.6714, 0.9281, 0.355], ["O", 0.5724, 0.7337, 0.6348], ["O", 0.0184, 0.5719, 0.1426], ["O", 0.9034, 0.3737, 0.0309], ["N", 0.7273, 0.1645, 0.8857], ["O", 0.8657, 0.7767, 0.7369], ["O", 0.7288, 0.5386, 0.0649], ["O", 0.9492, 0.7893, 0.2106], ["N", 0.0417, 0.023, 0.5628], ["N", 0.8808, 0.6354, 0.9182], ["O", 0.1246, 0.0861, 0.8113], ["O", 0.172, 0.7122, 0.0537], ["O", 0.6962, 0.9031, 0.8014], ["Nb", 0.0526, 0.6352, 0.5147], ["N", 0.4788, 0.5384, 0.6856], ["O", 0.8953, 0.9221, 0.4291], ["O", 0.0287, 0.32, 0.8235], ["O", 0.6393, 0.7133, 0.9458], ["O", 0.4751, 0.8462, 0.7952], ["O", 0.8449, 0.0153, 0.2031], ["O", 0.5375, 0.6892, 0.2871], ["O", 0.7369, 0.953, 0.5945], ["O", 0.3634, 0.2285, 0.5056], ["O", 0.5192, 0.5342, 0.135], ["O", 0.9736, 0.5438, 0.6824], ["O", 0.062, 0.8, 0.8658], ["O", 0.6826, 0.5845, 0.472], ["O", 0.5171, 0.0131, 0.5403], ["Hf", 0.7512, 0.0773, 0.739], ["Nb", 0.6326, 0.5578, 0.6237], ["O", 0.1219, 0.5863, 0.8386], ["N", 0.0452, 0.2383, 0.462], ["O", 0.4072, 0.3098, 0.2192], ["N", 0.5538, 0.058, 0.7567], ["Hf", 0.5195, 0.6808, 0.8134], ["O", 0.5635, 0.5015, 0.8981], ["Hf", 0.5788, 0.9, 0.6571], ["Hf", 0.11, 0.4385, 0.734], ["Nb", 0.7717, 0.7901, 0.8798], ["Hf", 0.8085, 0.8692, 0.2733], ["N", 0.8746, 0.2256, 0.692], ["O", 0.2833, 0.694, 0.6953], ["O", 0.5442, 0.4522, 0.3541], ["O", 0.8719, 0.8648, 0.9732], ["Hf", 0.1401, 0.5612, 0.2704], ["O", 0.5857, 0.1938, 0.3808], ["O", 0.0624, 0.9417, 0.0594], ["Nb", 0.4607, 0.3933, 0.0926], ["Nb", 0.7244, 0.5279, 0.8923], ["O", 0.5614, 0.3006, 0.0156]]}, "structure_after_r2scan": {"lattice_angstrom": [[11.815, -0.002, -0.08], [-0.002, 11.426, -0.527], [-0.08, -0.527, 12.25]], "sites_fractional": [["O", 0.161, 0.6745, 0.4258], ["O", 0.701, 0.4024, 0.6193], ["O", 0.3515, 0.4287, 0.4675], ["Nb", 0.5675, 0.1899, 0.873], ["N", 0.4471, 0.1003, 0.9401], ["O", 0.7844, 0.4128, 0.8592], ["Hf", 0.207, 0.322, 0.4953], ["O", 0.0533, 0.0288, 0.2847], ["O", 0.2805, 0.4482, 0.7457], ["Nb", 0.7982, 0.2737, 0.5567], ["O", 0.9542, 0.1411, 0.9868], ["N", 0.9212, 0.0058, 0.736], ["O", 0.8606, 0.4488, 0.2664], ["Hf", 0.0142, 0.9985, 0.8816], ["O", 0.4003, 0.6485, 0.5061], ["Hf", 0.6545, 0.0502, 0.4503], ["O", 0.8164, 0.1312, 0.4381], ["Hf", 0.9125, 0.8755, 0.5829], ["O", 0.9033, 0.6893, 0.4961], ["Hf", 0.0005, 0.7825, 0.0234], ["Nb", 0.3296, 0.5622, 0.6182], ["O", 0.676, 0.1747, 0.5965], ["O", 0.3793, 0.6441, 0.8902], ["N", 0.6997, 0.6185, 0.767], ["N", 0.3294, 0.083, 0.7057], ["Nb", 0.827, 0.561, 0.4117], ["O", 0.9599, 0.2348, 0.2223], ["N", 0.7744, 0.6489, 0.2881], ["O", 0.1437, 0.2757, 0.6411], ["O", 0.3224, 0.5514, 0.2723], ["Hf", 0.8916, 0.2888, 0.9189], ["O", 0.0513, 0.7611, 0.6314], ["Hf", 0.9721, 0.0724, 0.1439], ["O", 0.8479, 0.3909, 0.4537], ["Nb", 0.385, 0.9984, 0.8324], ["N", 0.4821, 0.2841, 0.7733], ["N", 0.1509, 0.3705, 0.3403], ["Nb", 0.9747, 0.6738, 0.7755], ["Hf", 0.0426, 0.1322, 0.6755], ["O", 0.6627, 0.7865, 0.1543], ["Hf", 0.4541, 0.2921, 0.3804], ["Nb", 0.4461, 0.1513, 0.6464], ["Nb", 0.8935, 0.5416, 0.1517], ["Nb", 0.9753, 0.0602, 0.4153], ["O", 0.2761, 0.8981, 0.8888], ["Hf", 0.4187, 0.44, 0.8389], ["N", 0.1684, 0.4956, 0.5732], ["O", 0.0024, 0.5219, 0.4047], ["Nb", 0.6392, 0.6447, 0.1973], ["Nb", 0.9897, 0.3337, 0.3482], ["Hf", 0.2303, 0.7292, 0.8827], ["Nb", 0.4424, 0.5698, 0.3731], ["O", 0.3654, 0.4002, 0.9903], ["O", 0.6711, 0.9218, 0.3393], ["O", 0.5768, 0.728, 0.6422], ["O", 0.0519, 0.5509, 0.1817], ["O", 0.9066, 0.4146, 0.0457], ["N", 0.7379, 0.1855, 0.8681], ["O", 0.858, 0.7731, 0.7164], ["O", 0.7389, 0.5664, 0.0729], ["O", 0.9124, 0.7252, 0.1461], ["N", 0.0347, 0.0039, 0.545], ["N", 0.8836, 0.6609, 0.9025], ["O", 0.1208, 0.0924, 0.8109], ["O", 0.1522, 0.7163, 0.022], ["O", 0.7014, 0.9214, 0.783], ["Nb", 0.0671, 0.626, 0.5325], ["N", 0.4806, 0.5319, 0.6954], ["O", 0.8911, 0.8987, 0.4068], ["O", 0.0208, 0.3366, 0.8329], ["O", 0.6393, 0.7517, 0.9283], ["O", 0.4752, 0.8583, 0.7846], ["O", 0.8443, 0.9828, 0.1818], ["O", 0.5338, 0.682, 0.317], ["O", 0.7379, 0.9439, 0.5803], ["O", 0.3586, 0.218, 0.5046], ["O", 0.5308, 0.5117, 0.154], ["O", 0.9728, 0.5376, 0.6695], ["O", 0.0579, 0.8137, 0.8533], ["O", 0.697, 0.5837, 0.4923], ["O", 0.5152, 0.0041, 0.5396], ["Hf", 0.7638, 0.091, 0.725], ["Nb", 0.6351, 0.5517, 0.6356], ["O", 0.118, 0.596, 0.8195], ["N", 0.0284, 0.228, 0.454], ["O", 0.416, 0.2907, 0.2212], ["N", 0.5581, 0.0693, 0.7444], ["Hf", 0.5185, 0.6924, 0.8117], ["O", 0.5659, 0.5218, 0.9061], ["Hf", 0.5826, 0.9004, 0.6522], ["Hf", 0.1063, 0.4319, 0.732], ["Nb", 0.7685, 0.8056, 0.8577], ["Hf", 0.8, 0.85, 0.2636], ["N", 0.8862, 0.226, 0.6685], ["O", 0.2836, 0.6905, 0.6998], ["O", 0.5423, 0.4422, 0.3776], ["O", 0.8659, 0.8941, 0.9503], ["Hf", 0.1579, 0.5402, 0.3034], ["O", 0.5769, 0.1841, 0.3901], ["O", 0.0567, 0.95, 0.0475], ["Nb", 0.4669, 0.3694, 0.1003], ["Nb", 0.7243, 0.5482, 0.9094], ["O", 0.5796, 0.2935, 0.0245]]}, "run_times": ["r²SCAN and HSE06 on the channel's crystal in our DFT code (4 atoms): 11 s on 16 vCPUs (Intel Xeon).", "melt, quench and vibrations of the glass with PET-MAD, 6 runs (103 atoms): 875 to 1,107 s each on 4 vCPUs (Intel Xeon).", "r²SCAN relaxation of the glass in our DFT code, 6 runs (103 atoms): 410 to 1,751 s each on 16 vCPUs (AMD EPYC, Intel Xeon).", "levels of the glass in our DFT code, once with HSE06 and twice with dielectric-dependent PBE0, 6 runs (103 atoms): 524 to 1,019 s each on 16 vCPUs (Intel Xeon).", "melt and quench of the insulator on the channel with PET-MAD, 10 runs (286 atoms): 669 to 1,629 s each on 16 vCPUs (AMD EPYC, Intel Xeon).", "r²SCAN relaxation of the stack in our DFT code, 10 runs (376 atoms): 386 to 1,459 s each on 16 vCPUs (AMD EPYC, Intel Xeon)."]}